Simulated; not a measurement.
{"material": "amorphous SiO₂/largely crystalline HfO₂ with an oxide layer of 75% Yb and 25% Ti", "family": "dipole layers between amorphous silica and largely crystalline hafnia", "design": {"dopant": "Ti", "codopant": "Yb", "share": 75}, "added_cations_1e14_per_cm2": {"Ti": 1.81, "Yb": 5.44}, "method": "Learned potentials made this structure. NEP89 quenched the two films, and PET-MAD relaxed them, and then, with every mass set to 25 u, melted the middle of the stack at 5000 K, held it at 3200 K for 4.5 ps, cooled it to 1400 K in 9 ps and then to 100 K, and relaxed it. r²SCAN in VASP at 420 eV (PAW, Γ point, dipole correction) then relaxed it for up to 12 steps, towards 0.12 eV/Å. Atoms tagged 0 stayed where the potentials put them, and those tagged 2 moved as one body. A threshold shift is the vacuum step of a blank, which is the same stack with a layer of HfO₂, less this stack's. The learned potential is poor for open 4f shells, so it melted Lu in place of Yb, and only the DFT relaxation tells the two apart. There Yb is trivalent, with its 4f electrons held in the core, so their levels are left out of the gap. Our DFT code has no PAW file of Eu, Gd or Yb with 4f in the core, so VASP calculated these cells. The undoped ones are our DFT code's.", "check_against_measurements": "This method missed its check: for six elements, differences between mean shifts were 0.32 V off, where 0.25 was allowed and predicting no change gives 0.44. That supports a large change's direction, and not its size. The other quantities are unchecked. Measured with Ti alone, in other stacks: about +0.25 V for 1 nm of its oxide (Maeng et al., Applied Physics Letters 96, 082905, 2010). No measured shift was compared for Yb.", "limits": "There is no silicon channel, gate metal or fixed charge, and the layer was put at the interface by hand. The potentials have no explicit long-range electrostatics. PET-MAD's energies favour large dipoles more than r²SCAN's do, so it probably exaggerates differences between layers. The slab's free faces can set its gap. The melt's height is fixed by an assumed volume for each oxide, which the added thickness mostly repeats.", "note": "This is one small glass. Its step scatters from glass to glass by 0.6 to 1.2 V, depending on the layer, so only the mean of many is a prediction. A state's shares are of its weight inside VASP's PAW spheres, and another division would give other shares.", "zero_of_the_shifts": "The blank only adds HfO₂ to HfO₂, which should shift nothing, yet its vacuum step lies 0.26 ± 0.05 V from that of the stack with no layer, for an unknown cause. So the zero of these shifts is unsure by about that much, and those from the blank were mostly more negative than the measured ones. This layer's mean shift is negative from the blank and positive from the stack with no layer, so the calculation doesn't show which way it moves a threshold.", "threshold_shift_of_all_cells_V": {"mean": -0.137, "standard_error": 0.068, "cells": 126, "mean_from_the_stack_with_no_layer": 0.123}, "r2SCAN": {"vacuum_step_hafnia_less_silica_eV": -1.786, "slab_gap_eV": 3.321, "highest_filled_state_shares": {"O": 0.92, "Si": 0.0, "Hf": 0.01, "Yb": 0.07, "Ti": 0.0}, "lowest_empty_state_shares": {"O": 0.1, "Si": 0.0, "Hf": 0.05, "Yb": 0.03, "Ti": 0.81}, "threshold_shift_V": 0.51, "largest_force_left_eV_per_angstrom": 0.094, "dopants": {"Ti": {"effective_coordination_number": 4.45, "oxygen_bond_angstrom": 1.875, "share_of_its_oxygens_on_Si": 0.33, "share_of_its_oxygens_on_Hf": 0.44}, "Yb": {"effective_coordination_number": 5.25, "oxygen_bond_angstrom": 2.19, "share_of_its_oxygens_on_Si": 0.5, "share_of_its_oxygens_on_Hf": 0.54}}, "Si_O_Si_bridges": 41, "oxygens_on_one_Si": 14, "O_O_bonds": 0}, "structure_from_the_learned_potentials": {"cell_angstrom": [10.5, 10.5, 29.0], "elements": "O O O O O O Si O Si Si Si O O O O O Si Si Si O O O O O O Si Si Si O O O Si O O O O Si O O O O Si O O O O Si Si O O Si Si O O Si O O O O O Si Si Si Si O O O Si O O O Si O O Hf O O Hf Hf Hf O O O Hf O O O O Hf O O O Hf O O Hf O O O O Hf O Hf O O Hf O O O O O O Hf Hf Hf O Hf Hf O O O Hf Hf O Hf O O O Hf O Hf O O O O O O O O Hf Hf O O Hf O O O O Yb O Yb O O Yb O Yb Ti O O O Yb Ti O O Yb", "tags": "010001100100101110101101100111011110100001101111011100001100000110101010222211121121122122122121222111221222211122111111122211121211212121222211111111111111111111111", "positions_angstrom": [[2.609, 7.785, 8.245], [1.978, 9.183, 15.026], [5.663, 5.964, 8.462], [4.306, 8.141, 6.297], [8.296, 1.01, 6.133], [6.446, 5.551, 12.11], [9.961, 0.141, 12.233], [8.242, 5.737, 7.457], [5.286, 4.387, 8.396], [9.66, 4.261, 11.832], [10.488, 8.053, 6.411], [6.395, 3.799, 7.386], [3.793, 5.867, 11.343], [2.153, 3.563, 5.677], [5.023, 3.913, 9.924], [1.346, 9.853, 9.253], [3.686, 4.391, 10.796], [8.825, 5.439, 5.97], [1.29, 8.234, 9.094], [3.838, 4.085, 7.734], [4.93, 0.955, 10.352], [2.169, 2.567, 14.243], [0.274, 1.742, 5.967], [8.455, 10.007, 12.383], [5.678, 9.801, 12.223], [6.728, 1.001, 6.464], [0.624, 3.317, 6.211], [5.183, 0.872, 11.956], [7.779, 6.567, 9.762], [9.947, 0.658, 10.704], [6.477, 1.127, 8.091], [5.82, 0.186, 9.224], [2.363, 4.251, 9.873], [7.038, 9.955, 10.051], [5.271, 7.928, 14.317], [6.797, 8.0, 7.481], [1.022, 3.536, 9.353], [1.538, 8.068, 5.893], [9.853, 0.628, 8.161], [2.889, 5.972, 6.222], [6.051, 10.086, 6.04], [1.421, 8.12, 12.21], [1.3, 1.942, 9.466], [4.785, 4.361, 5.317], [8.633, 2.297, 17.794], [3.63, 3.359, 12.071], [6.683, 8.339, 15.15], [0.376, 0.63, 9.405], [9.567, 6.902, 5.673], [8.326, 3.41, 11.912], [7.19, 9.475, 11.597], [7.635, 6.351, 11.359], [9.976, 4.324, 5.641], [4.895, 9.647, 8.361], [7.15, 6.618, 8.274], [6.222, 2.207, 5.48], [10.171, 1.336, 13.281], [1.233, 7.655, 10.601], [7.487, 4.775, 5.208], [0.604, 3.731, 7.765], [3.409, 4.463, 6.2], [5.507, 8.925, 7.043], [6.265, 3.812, 5.766], [3.547, 2.566, 13.462], [3.036, 8.409, 12.498], [0.049, 7.833, 8.062], [0.014, 4.099, 13.195], [2.859, 7.511, 6.661], [9.075, 5.891, 11.959], [9.984, 9.557, 6.062], [7.071, 7.867, 11.724], [9.77, 0.587, 6.554], [8.841, 3.673, 21.778], [1.848, 8.924, 21.785], [7.091, 10.337, 22.264], [3.591, 1.278, 23.792], [10.496, 4.791, 20.124], [5.806, 1.419, 15.428], [1.951, 3.197, 19.59], [5.343, 2.424, 23.366], [7.294, 7.726, 19.521], [5.282, 4.687, 17.944], [3.597, 8.969, 23.744], [0.076, 0.976, 17.834], [7.498, 2.483, 15.23], [1.844, 6.202, 21.976], [7.094, 6.528, 23.788], [0.178, 1.408, 15.964], [7.093, 5.087, 22.262], [1.844, 3.674, 21.781], [8.85, 10.211, 18.121], [5.346, 3.671, 21.779], [3.592, 10.336, 22.267], [3.195, 6.714, 16.333], [8.843, 8.922, 21.782], [8.878, 8.933, 19.706], [0.094, 6.528, 23.79], [5.342, 0.95, 21.978], [7.093, 1.279, 23.788], [7.89, 4.996, 15.027], [1.676, 7.996, 16.45], [6.669, 7.675, 16.618], [8.842, 2.425, 23.363], [3.594, 3.719, 23.738], [4.817, 7.127, 18.9], [1.845, 7.673, 23.368], [1.844, 0.951, 21.977], [0.092, 1.279, 23.79], [3.595, 6.526, 23.788], [8.664, 4.902, 17.926], [10.292, 7.614, 19.447], [3.607, 4.75, 20.111], [0.093, 10.338, 22.266], [3.594, 5.087, 22.262], [7.196, 0.908, 18.469], [7.135, 10.186, 20.185], [3.857, 0.781, 18.005], [3.541, 5.809, 18.039], [5.552, 10.07, 18.215], [10.189, 3.88, 15.747], [3.945, 2.22, 19.519], [5.344, 7.674, 23.364], [1.843, 2.424, 23.366], [0.092, 8.97, 23.741], [5.494, 8.762, 19.688], [0.03, 2.36, 19.464], [7.086, 4.876, 20.111], [8.843, 0.948, 21.976], [1.609, 8.816, 19.642], [5.342, 8.922, 21.779], [5.397, 3.64, 19.674], [3.501, 9.79, 19.83], [5.344, 6.199, 21.973], [2.008, 1.622, 18.189], [7.091, 8.97, 23.738], [3.958, 0.561, 16.004], [7.093, 3.721, 23.74], [4.792, 2.948, 14.436], [0.09, 3.721, 23.737], [0.093, 5.089, 22.263], [8.844, 7.674, 23.367], [8.844, 6.201, 21.976], [0.118, 10.126, 20.167], [8.817, 3.571, 19.591], [1.912, 4.493, 18.098], [1.346, 9.62, 17.795], [6.259, 1.784, 12.642], [8.034, 7.888, 14.392], [0.187, 5.862, 18.256], [0.751, 7.116, 13.244], [3.776, 9.561, 14.27], [7.056, 2.349, 19.829], [2.064, 7.166, 18.592], [4.901, 7.266, 12.313], [5.696, 1.895, 17.406], [9.585, 6.453, 14.346], [0.368, 2.537, 14.463], [10.368, 4.066, 10.371], [3.831, 0.957, 12.938], [0.047, 6.897, 16.307], [6.821, 6.244, 18.081], [8.514, 3.77, 16.218], [6.407, 10.027, 15.202], [0.642, 9.565, 12.344], [6.902, 3.724, 13.34]]}, "structure_after_r2SCAN": {"cell_angstrom": [10.5, 10.5, 29.0], "elements": "O O O O O O Si O Si Si Si O O O O O Si Si Si O O O O O O Si Si Si O O O Si O O O O Si O O O O Si O O O O Si Si O O Si Si O O Si O O O O O Si Si Si Si O O O Si O O O Si O O Hf O O Hf Hf Hf O O O Hf O O O O Hf O O O Hf O O Hf O O O O Hf O Hf O O Hf O O O O O O Hf Hf Hf O Hf Hf O O O Hf Hf O Hf O O O Hf O Hf O O O O O O O O Hf Hf O O Hf O O O O Yb O Yb O O Yb O Yb Ti O O O Yb Ti O O Yb", "tags": "010001100100101110101101100111011110100001101111011100001100000110101010222211121121122122122121222111221222211122111111122211121211212121222211111111111111111111111", "positions_angstrom": [[2.609, 7.785, 8.245], [1.965, 9.202, 14.858], [5.663, 5.964, 8.462], [4.306, 8.141, 6.297], [8.296, 1.01, 6.133], [6.406, 5.549, 12.018], [9.92, 0.087, 12.198], [8.242, 5.737, 7.457], [5.286, 4.387, 8.396], [9.563, 4.198, 11.73], [10.488, 8.053, 6.411], [6.395, 3.799, 7.386], [3.726, 5.791, 11.354], [2.153, 3.563, 5.677], [5.005, 3.898, 9.915], [1.348, 9.829, 9.27], [3.636, 4.34, 10.753], [8.825, 5.439, 5.97], [1.284, 8.216, 9.092], [3.838, 4.085, 7.734], [4.931, 0.984, 10.336], [2.123, 2.612, 14.196], [0.274, 1.742, 5.967], [8.391, 10.021, 12.381], [5.601, 9.745, 12.143], [6.728, 1.001, 6.464], [0.624, 3.317, 6.211], [5.128, 0.828, 11.934], [7.793, 6.574, 9.739], [9.917, 0.608, 10.677], [6.477, 1.127, 8.091], [5.815, 0.195, 9.212], [2.318, 4.246, 9.833], [7.023, 9.955, 10.033], [5.272, 7.812, 14.155], [6.797, 8.0, 7.481], [0.997, 3.497, 9.332], [1.538, 8.068, 5.893], [9.853, 0.628, 8.161], [2.889, 5.972, 6.222], [6.051, 10.086, 6.04], [1.396, 8.062, 12.175], [1.305, 1.913, 9.466], [4.785, 4.361, 5.317], [8.543, 2.239, 17.59], [3.57, 3.253, 11.969], [6.686, 8.25, 14.957], [0.374, 0.603, 9.4], [9.567, 6.902, 5.673], [8.206, 3.382, 11.826], [7.156, 9.463, 11.572], [7.616, 6.355, 11.321], [9.976, 4.324, 5.641], [4.895, 9.647, 8.361], [7.15, 6.618, 8.274], [6.222, 2.207, 5.48], [10.177, 1.313, 13.195], [1.192, 7.593, 10.577], [7.487, 4.775, 5.208], [0.604, 3.731, 7.765], [3.409, 4.463, 6.2], [5.507, 8.925, 7.043], [6.265, 3.812, 5.766], [3.486, 2.547, 13.401], [3.009, 8.39, 12.394], [0.049, 7.833, 8.062], [-0.076, 4.071, 13.09], [2.859, 7.511, 6.661], [9.047, 5.842, 11.888], [9.984, 9.557, 6.062], [7.054, 7.861, 11.665], [9.77, 0.587, 6.554], [8.708, 3.596, 21.44], [1.715, 8.847, 21.447], [6.958, 10.261, 21.925], [3.458, 1.201, 23.454], [10.354, 4.728, 19.827], [5.797, 1.344, 15.126], [1.869, 3.111, 19.289], [5.21, 2.348, 23.028], [7.157, 7.655, 19.248], [5.158, 4.62, 17.63], [3.463, 8.892, 23.405], [-0.03, 0.882, 17.666], [7.477, 2.401, 15.056], [1.711, 6.125, 21.637], [6.961, 6.452, 23.449], [0.055, 1.462, 15.84], [6.959, 5.011, 21.924], [1.71, 3.597, 21.443], [8.722, 10.145, 17.832], [5.213, 3.594, 21.441], [3.459, 10.26, 21.929], [3.07, 6.633, 16.027], [8.709, 8.845, 21.443], [8.745, 8.839, 19.383], [-0.039, 6.452, 23.452], [5.208, 0.874, 21.64], [6.96, 1.202, 23.45], [7.754, 4.923, 14.855], [1.564, 7.923, 16.164], [6.656, 7.654, 16.45], [8.709, 2.349, 23.025], [3.461, 3.643, 23.399], [4.693, 7.062, 18.566], [1.712, 7.596, 23.029], [1.71, 0.875, 21.639], [-0.041, 1.203, 23.452], [3.462, 6.45, 23.45], [8.542, 4.84, 17.698], [10.182, 7.545, 19.156], [3.496, 4.681, 19.793], [-0.04, 10.262, 21.928], [3.46, 5.011, 21.924], [7.084, 0.85, 18.193], [7.014, 10.113, 19.867], [3.793, 0.752, 17.714], [3.423, 5.733, 17.721], [5.43, 10.016, 17.925], [10.126, 3.992, 15.582], [3.848, 2.167, 19.221], [5.211, 7.597, 23.025], [1.71, 2.348, 23.027], [-0.041, 8.893, 23.403], [5.364, 8.686, 19.363], [-0.06, 2.298, 19.222], [6.946, 4.812, 19.8], [8.71, 0.872, 21.637], [1.479, 8.734, 19.319], [5.208, 8.846, 21.441], [5.291, 3.572, 19.353], [3.38, 9.71, 19.53], [5.211, 6.123, 21.635], [1.911, 1.496, 17.968], [6.957, 8.894, 23.4], [3.938, 0.554, 15.738], [6.96, 3.645, 23.402], [4.746, 2.986, 14.326], [-0.043, 3.644, 23.399], [-0.04, 5.012, 21.925], [8.71, 7.597, 23.028], [8.711, 6.124, 21.638], [-0.016, 10.06, 19.838], [8.709, 3.49, 19.323], [1.809, 4.407, 17.807], [1.17, 9.526, 17.51], [6.209, 1.654, 12.746], [8.029, 7.754, 14.217], [0.084, 5.776, 17.972], [0.785, 7.037, 13.236], [3.796, 9.48, 14.159], [6.931, 2.283, 19.557], [1.957, 7.092, 18.281], [4.856, 7.238, 12.163], [5.636, 1.845, 17.135], [9.571, 6.265, 14.207], [0.316, 2.552, 14.359], [10.297, 3.997, 10.302], [3.776, 0.926, 12.901], [-0.088, 6.871, 16.108], [6.698, 6.153, 17.833], [8.444, 3.702, 16.042], [6.368, 9.932, 14.98], [0.548, 9.463, 12.313], [6.772, 3.735, 13.245]]}, "run_times": ["melt and quench of 2 cells with the learned potential PET-MAD, 64 runs (165 atoms): 2,220 to 6,643 s each on 4 vCPUs (AMD EPYC, Intel Xeon).", "r²SCAN relaxation in VASP, 127 runs (165 atoms): 1,233 to 15,288 s each on 16 vCPUs (AMD EPYC, Intel Xeon).", "HSE06 single point in VASP, 4 runs (165 atoms): 1,239 to 1,842 s each on 16 vCPUs (AMD EPYC, Intel Xeon)."]}